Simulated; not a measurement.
{"formula": "Ra2SrNpO6", "space_group": "P2_1/c", "property": "magnetic ground state among collinear orders", "method": {"name": "r²SCAN", "program": "dft", "known_error": "On compounds of Ce, Yb and the actinides in our tests, it told rightly whether a magnet has a net moment or is an antiferromagnet in 29 of 41, and gave moments to 30 of 43 that have no magnetic order."}, "notes": ["The moments are spins alone, and a site's is that within a sphere whose radius is about 0.4 of its atom's shortest bond.", "A label such as O1 counts that element's sites, in the structure's order.", "The values with spin–orbit coupling rest on a further run, with no atom moved and the spins started along c. All the others leave it out. A small change in an actinide's spin doesn't show that the coupling matters little.", "Nearly all the compounds of Ra from which the hull is built are copies of like elements' compounds, so a missing competing phase is likelier than usual.", "A partly filled 5f shell has several states in r²SCAN, and a calculation can end in one that is up to 0.1 eV per atom above the lowest, with another gap and another ranking of the magnetic orders.", "The moments on neptunium are the spins alone, without the orbital moment, which opposes the spin and is usually as large or larger. The real moments on neptunium, and their order, may be quite different, or they may vanish.", "r²SCAN puts the filled 5f levels of neptunium too high and the empty ones too low, so the real gap may be much wider than r²SCAN's, as it was by 1.5 to 2 eV in our tests of three dioxides.", "With spin–orbit coupling a gap in r²SCAN is usually too narrow, so it needn't be nearer the real one than the gap without."], "caution": "Some of these results are doubtful; see the notes after them.", "structure": {"cell": {"a": 6.356, "b": 6.294, "c": 10.905, "beta": 125.26}, "sites": [["Ra", "4e", 0.2559, 0.0145, 0.7508], ["Sr", "2a", 0, 0, 0], ["Np", "2d", 0.5, 0, 0.5], ["O", "4e", 0.2046, 0.0107, 0.2729], ["O", "4e", 0.2909, 0.7114, 0.0358], ["O", "4e", 0.3312, 0.2505, 0.0386]], "relaxed_in": "r²SCAN", "starting_structure": "a guess, made by putting other elements into another crystal's structure, with its cell estimated from like compounds, by learned potentials and a fit to DFT's volumes"}, "values": {"magnetic_order": "antiferromagnetic", "kind_of_order_is_decided_in_this_method": false, "net_moment_μB_per_formula_unit": 0.0, "site_moments_μB": {"Np": [1.03, -1.03], "O1": [0.04, -0.04], "O2": [0.04, -0.04], "O3": [0.04, -0.04]}, "with_spin_orbit": {"sizes_of_spin_moments_μB": {"Np": 0.95}}, "without_it_on_the_same_k_points": {"sizes_of_spin_moments_μB": {"Np": 1.03}}, "list_of_orders": [{"order": "the ground state's order (spins opposed in none of the Np–Np pairs at 6.30 Å, all at 6.33 Å and all at 6.36 Å)", "energy_meV_per_magnetic_atom": -0.4}, {"order": "spins opposed in 2/3 of the Np–Np pairs at 6.30 Å, none at 6.33 Å and all at 6.36 Å", "energy_meV_per_magnetic_atom": -0.4}, {"order": "spins opposed in 2/3 of the Np–Np pairs at 6.30 Å, half at 6.33 Å and none at 6.36 Å", "energy_meV_per_magnetic_atom": -0.3}, {"order": "spins opposed in 1/3 of the Np–Np pairs at 6.30 Å, half at 6.33 Å and all at 6.36 Å", "energy_meV_per_magnetic_atom": -0.3}, {"order": "parallel spins", "energy_meV_per_magnetic_atom": 0}]}, "ground_state": {"method": "r²SCAN", "program": "dft", "energy_above_hull_meV_per_atom": 0}, "notes_on_the_results": {"notes": ["By their coarse meshes of k-points, the list's energies can be several meV off.", "The lowest orders that were compared lie within 1 meV per magnetic atom of each other, so in this method the crystal would order only below about 10 K, if at all, unless other pairs of spins couple more strongly.", "The magnetic order is undecided, since the lowest states are too close to rank with confidence. One of them has a net moment of 1.0 μB per formula unit, and the values are for another. Spins are parallel out to 6.30 Å, and opposed in all of the Np–Np pairs at 6.33 Å and in all at 6.36 Å. The spins form alternating (100) layers, 5.2 Å apart. With its spins parallel, the net moment is 1.00 μB per formula unit, which counts the spin outside the spheres too.", "This is the lowest state found from nine collinear starts. The list's distances and energies, per Np, are from rougher runs with fewer k-points, on the structure relaxed from parallel spins. With the full k-points, and relaxed only where that promised a gain, this state lies 0.4 meV per Np below parallel spins. Relaxing this order promised next to no gain, so its structure is the one to which the parallel start relaxed. The list leaves out further states, from −0.1 up.", "The ground state's band edges weren't searched for again with spin–orbit coupling, so its gap with that may be too wide."]}}